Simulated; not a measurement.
{"formula": "La2GeWO8", "space_group": "I-4", "property": "Seebeck coefficient against doping and temperature", "of": {"carriers": "electrons"}, "method": {"name": "Boltzmann equation at a constant relaxation time, on HSE06's bands with spin–orbit coupling, as our own script fitted them to its levels and r²SCAN's", "program": "The DFT code and BoltzTraP2 26.3.1", "known_error": "In our only tests with gaps over 1 eV in r²SCAN, on three oxides and TiCoSb, whose gaps reach 2.2 eV, it fell short of all 14 measured coefficients, typically by a third."}, "notes": ["BoltzTraP2 interpolated the bands from 136 k-points that symmetry leaves distinct, and misses further points near the edges by about 1 meV.", "Each mass is that of one parabolic band with as many electrons and the same conductivity or Seebeck coefficient.", "While one sign of carrier conducts, the coefficient depends on how the relaxation time changes with energy, and not on its length. The second set of values has scattering in proportion to the density of states, which in doped crystals missed measurements by more, nearly always falling short, and sometimes had the wrong sign.", "The highest power factor is sought among the dopings of 10¹⁷ to 10²¹ per cm³ that give the coefficient the carriers' own sign, and leave the Fermi level within 0.5 eV of the gap.", "Doping only moves the Fermi level in the static crystal's bands, which is crude at 10²¹ per cm³. Phonon drag and polarons are left out, and whether the crystal can be so doped or so heated isn't calculated.", "The remaining notes are on the crystal's structure and ground state.", "In a wide-gap oxide of Ti, V, Nb, Ta, Mo or W, the gap in r²SCAN is typically 0 to 15% below the measured edge of absorption, by our tests."], "caution": "Some of these results are doubtful; see the notes after them.", "structure": {"cell": {"a": 5.301, "c": 11.676}, "sites": [["La", "2a", 0, 0, 0], ["La", "2c", 0, 0.5, 0.25], ["Ge", "2b", 0, 0, 0.5], ["W", "2d", 0, 0.5, 0.75], ["O", "8g", 0.1419, 0.2506, 0.8301], ["O", "8g", 0.153, 0.7652, 0.4156]], "relaxed_in": "r²SCAN", "starting_structure": "a guess, made by putting other elements into another crystal's structure, and relaxing or resizing it with learned potentials"}, "values": {"net_doping_per_cm3": [1e+18, 1e+19, 1e+20, 1e+21], "seebeck_coefficient_microvolt_per_K": {"300 K": [-660, -461, -263, -77], "600 K": [-722, -524, -326, -133], "900 K": [-761, -563, -364, -169]}, "seebeck_coefficient_with_scattering_by_density_of_states_microvolt_per_K": {"300 K": [-641, -443, -246, -53], "600 K": [-693, -495, -296, -96], "900 K": [-733, -535, -336, -141]}, "seebeck_coefficient_by_axis_microvolt_per_K": {"a": {"300 K": [-660, -461, -263, -77], "600 K": [-720, -522, -324, -130], "900 K": [-756, -558, -359, -163]}, "c": {"300 K": [-632, -435, -247, -168], "600 K": [-870, -672, -479, -307], "900 K": [-930, -732, -534, -333]}}, "conductivity_over_relaxation_time_1e18_per_ohm_m_s": {"300 K": [0.011, 0.11, 1.0, 9.0], "600 K": [0.0084, 0.083, 0.82, 7.0], "900 K": [0.0062, 0.062, 0.61, 5.3]}, "conductivity_over_relaxation_time_by_axis_1e18_per_ohm_m_s": {"a": {"300 K": [0.016, 0.16, 1.6, 13], "600 K": [0.012, 0.12, 1.2, 10], "900 K": [0.009, 0.09, 0.89, 7.6]}, "c": {"300 K": [0.00026, 0.0026, 0.024, 0.2], "600 K": [0.00033, 0.0033, 0.033, 0.41], "900 K": [0.00053, 0.0053, 0.054, 0.62]}}, "fermi_level_above_the_conduction_band_bottom_eV": {"300 K": [-0.15, -0.08, -0.02, 0.08], "600 K": [-0.34, -0.22, -0.1, 0.05], "900 K": [-0.55, -0.37, -0.19, 0.0]}, "conductivity_mass_in_electron_masses": {"300 K": [2.7, 2.7, 2.7, 3.1], "600 K": [3.4, 3.4, 3.4, 4.0], "900 K": [4.6, 4.6, 4.6, 5.3]}, "seebeck_mass_in_electron_masses": {"300 K": [3.6, 3.6, 3.5, 2.7], "600 K": [2.9, 2.9, 2.9, 2.6], "900 K": [2.6, 2.6, 2.6, 2.4]}, "highest_power_factor_over_relaxation_time_1e10_W_per_m_K2_s": {"300 K": 8.8, "600 K": 14, "900 K": 15}, "doping_at_that_power_factor_per_cm3": {"300 K": 3e+20, "600 K": 5e+20, "900 K": 8e+20}, "seebeck_coefficient_at_that_power_factor_microvolt_per_K": {"300 K": -175, "600 K": -183, "900 K": -192}, "gap_of_these_bands_eV": 4.62}, "ground_state": {"method": "r²SCAN", "program": "dft", "energy_above_hull_meV_per_atom": 0, "magnetic_order": "none"}, "notes_on_the_results": {"notes": ["The bands are r²SCAN's, corrected by a fit to HSE06's own levels at 38 k-points. Near the edges the fit misses a point that is left out of it by about 2 meV, on average.", "The bands have a gap of 4.62 eV, against a gap of 3.52 eV in r²SCAN with spin–orbit coupling. HSE06 places f bands only roughly, so these results would be unreliable if the narrow f bands of La lay near a band edge, which this calculation doesn't tell.", "Within 0.3 eV of their bottom, the conduction bands have minima at the zone-boundary point k = (0.5, 0.5, 0) (one valley), at the zone-boundary point k = (0, 0, 1) (one valley, 0.17 eV higher) and at the zone-boundary point k = (0, 0, 1) (one valley, 0.21 eV higher). Here k is in the reciprocal axes of the conventional cell. Valleys with a barrier of under 15 meV between them count as one.", "The values without an axis are for grains of all orientations side by side. It can conduct under 5% as well along c as it does at best, so the coefficient there is of little use."]}, "run_times": {"this_property": ["r²SCAN+SOC single point with band energies, 4 runs (12 atoms, 75 k-points): from 6 s (bands at 8 k-points) to 36 s (bands at 138 k-points) on 16 vCPUs (AMD EPYC), summing to 62 s.", "Gaussian-process model of a hybrid's correction to the bands, 3 runs: 2 s each on 4 vCPUs (AMD EPYC), summing to 6 s.", "HSE06+SOC single point with band energies, 2 runs (12 atoms, 32 k-points, light settings): 89 s (bands at 12 k-points) and 99 s (bands at 18 k-points) on 16 vCPUs (AMD EPYC).", "BoltzTraP2, band interpolation and Boltzmann transport (12 atoms, 18 bands, 136 irreducible k-points): 10 s on 4 vCPUs (AMD EPYC).", "BoltzTraP2, band interpolation and search for valleys (12 atoms, 18 bands, 136 irreducible k-points): 4 s on 4 vCPUs (AMD EPYC).", "Together these used 68 vCPU-minutes."]}}